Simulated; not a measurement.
{"formula": "Ti3Co2Zn3", "space_group": "P-62m", "property": "orbital make-up of the electronic states", "method": {"name": "r²SCAN, with Löwdin's projections of the states", "program": "our DFT code", "known_error": "In our tests on 61 crystals, our DFT code and VASP agreed within 0.05 eV on a centre and 1 point on a share nine times in ten, but another choice of orbitals often changes a share by 10 to 60% of itself, and typically moves a centre by 0.1 eV, or by 0.3 for an early metal's d and 0.7 for a metal's p."}, "notes": ["Our DFT code projects the states on free atoms' orbitals, made orthogonal by Löwdin's method, and our own script averages over energy, so counts and shares are approximate.", "A shell's centre is the mean energy of the middle 80% of its filled states, over all its element's atoms, and its marks are the means around their 10% and 90% points. Its count includes its share of the bonds, so a formally empty shell has one too.", "In our tests against measurement (in arXiv:1505.05245 and arXiv:2007.11150), r²SCAN put the d states of Zn and Cd 1.6 to 3.2 eV too high.", "Energies are from the Fermi level, and states are counted down to −12 eV, or −17 for Ti 3d and Zn 3d. A shell may have gaps between its marks, so its centre is a mean and needn't be a level. Weight in a distant band can pull a mark far out, and the centre too.", "Densities of states are of both spins, and are converged to about 5%, except beside narrow peaks and in dips. Those at the Fermi level are averaged over about 0.1 eV, so beside a steep edge they take in its tail.", "The rest of the states lies in shells that aren't named, such as most elements' outer s, or in no orbital, as between the atoms. Most metals' empty p shells aren't projected on, so their neighbours' counts and shares take in part of that weight.", "The remaining notes are on the crystal's structure and ground state.", "r²SCAN puts the magnetic metals Cr, Fe and Co too low in energy beside many of their compounds, so one that has been made can seem unstable, most of all where that element is among its competing phases.", "r²SCAN can give a metal moments that are too large, or that the real one lacks, and can choose the wrong order."], "values": {"filled_shells": {"Ti 3d": {"electrons_per_atom": 3.1, "centre_eV": -1.96, "lower_mark_eV": -4.3, "upper_mark_eV": -0.3}, "Co 3d": {"electrons_per_atom": 7.9, "centre_eV": -2.21, "lower_mark_eV": -3.4, "upper_mark_eV": -1.1}, "Zn 3d": {"electrons_per_atom": 9.9, "centre_eV": -7.36, "lower_mark_eV": -7.7, "upper_mark_eV": -7.0}}, "states_at_the_fermi_level_per_eV_per_atom": 0.53, "mean_states_per_eV_per_atom_in_ranges_from_the_fermi_level": {"−1.5 to 0 eV": 0.74, "−0.3 to 0 eV": 0.65, "0 to 0.3 eV": 0.65, "0 to 1.5 eV": 0.72}, "shares_at_the_fermi_level_percent": {"Ti 3d": 59, "Co 3d": 14, "Zn 3d": 1, "the rest": 25}, "states_at_the_fermi_level_per_eV_per_atom_of_its_element": {"Ti 3d": 0.84, "Co 3d": 0.3, "Zn 3d": 0.014}}, "structure": {"cell": {"a": 6.656, "c": 2.927}, "sites": [["Ti", "3f", 0.4252, 0, 0], ["Co", "2d", "1/3", "2/3", 0.5], ["Zn", "3g", 0.7732, 0, 0.5]], "relaxed_in": "r²SCAN", "starting_structure": "a calculated one from the Alexandria database"}, "ground_state": {"method": "r²SCAN", "program": "our DFT code", "energy_above_hull_meV_per_atom": 65, "magnetic_order": "antiferromagnetic"}, "notes_on_the_results": {"notes": ["Within 1.5 eV of the Fermi level the density of states, per eV and atom and averaged over about 0.1 eV, is highest (1.62) at the lower end of that range. Within 1.5 eV of the Fermi level it is lowest (0.50) at +0.60 eV."]}, "run_times": {"this_property": ["Our DFT code, r²SCAN single point with density of states (8 atoms, 432 k-points, 3,168-point k-mesh for the density of states, spin-polarised): 66 s on 16 vCPUs (AMD EPYC)."]}}